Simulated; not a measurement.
{"fragment": "CHCHC", "formula": "C3H2", "face": "Ni(111)", "about": "Part of a network of reactions for the thermal atomic layer deposition of Ni on itself. The slab was cut from the crystal at rev-vdW-DF2's lattice (a = 3.497 Å), and is 6.1 Å thick, with its lowest 50% of atoms held. It's a magnet in rev-vdW-DF2, with up to 0.7 μB on an atom, and the learned potentials that proposed its structures take no spin. In rev-vdW-DF2's tests of this slab with Cl, CO and an adatom, a finer k-mesh than the energies' moved an energy of adsorption by up to 0.01 eV (0.8%), a wider cell (where the site was the same) by 0.007 eV (0.4%), and more held layers by 0.01 eV (0.6%), where the percentages are of those energies' mean size. r²SCAN+rVV10 makes the clean slab a stronger magnet than rev-vdW-DF2 does (0.81 μB an atom against 0.65), and can stand apart on it: counted from CH₄ and H₂, it puts a C atom 0.48 eV higher, against at most 0.13 on the pure metals without spin.", "method": "Plane-wave PAW DFT. rev-vdW-DF2 made the structures and vibrations, from starts that learned potentials proposed, and r²SCAN+rVV10, optB88-vdW and RPBE are single points on those structures. optB88-vdW is close kin to rev-vdW-DF2, so their agreement shows little, and RPBE has no dispersion, so it binds large fragments too weakly. A star marks what is adsorbed. Each fragment is alone in its cell on a clean face, where a film that grows is crowded and rough. Energies are electronic, with no zero-point energy unless they say so. The slab is Ni64, with its lowest 32 atoms held, in a cell of 0.85 nm² by 22.5 Å, with a dipole correction. Its k-mesh is 2×2 shifted for structures and 3×3 shifted for energies, which are extrapolated from a Gaussian smearing of 0.2 eV. Each energy had a search for lower electronic states. rev-vdW-DF2's also tested for a magnet, and the other methods have spin only where it found one. Free molecules and solids were relaxed in rev-vdW-DF2 too, in cells and meshes of their own, and each method has one cutoff for them and the slab. Atoms count as bonded within 1.22 times the sum of their covalent radii plus 0.1 Å, and hollows of different stacking aren't told apart. Wavenumbers are with the slab held still, so by the reduced mass the stretch of a bond to one of its atoms is too low, by up to about half where that atom is much the lighter.", "search": "The learned potential PET-MAD relaxed 112 starts, which were made by docking it at random sites. It then tried 64 changes to the lowest. Another learned potential relaxed 144 more starts. DFT relaxed 5 of the proposed structures.", "known_errors": ["Against 9 binding energies of H, O and small molecules on Ru, Rh and Ir, derived from measurements, the mean absolute error was 0.33 eV (29% of the mean size) in rev-vdW-DF2, 0.49 (43%) in r²SCAN+rVV10, 0.33 (29%) in optB88-vdW and 0.29 (25%) in RPBE. In rev-vdW-DF2, all of them were too strong. RPBE's error is mostly that of NH₃ and two alkanes, which it binds too weakly or not at all. In rev-vdW-DF2, 7 differences between them of over 0.2 eV (0.61 on average) were 25% off, and 100% had the right sign. So rev-vdW-DF2 missed our pass mark (0.2 eV and 25%, with differences under 50% off and 85% right in sign). Trends between faces are barely tested. No measured case had a halogen, a precursor or a large ligand, or was on Mo or a compound.", "A random 75 early fragments were searched again, about three times as hard and from another seed. In rev-vdW-DF2 that found a state over 0.1 eV lower (3% of a mean formation energy) in 6 of them, by at most 0.8 eV. The larger ones among them had had about 50 to 65 starts on PET-MAD, where later ones have 112."], "first_starts_that_became_something_else_on_PET-MAD": {"CHCCH*": 4, "CHCC* + H*": 1}, "formation_energy_eV": {"reaction": "3 CH4(g) → CHCHC* + 5 H2(g)", "rev-vdW-DF2": 3.59, "r²SCAN+rVV10": 4.09, "optB88-vdW": 3.68, "RPBE": 4.77, "range": "1.18 eV, 29% of their mean size (0.50 eV without RPBE)", "signs": "agree"}, "in_rev-vdW-DF2": {"bonded": "C to 3 Ni (×2); C to 1 Ni", "bonds_to_the_slab_Å": {"C1–Ni(s)": [1.82, 1.83, 1.93], "C2–Ni(s)": [2.08], "C4–Ni(s)": [1.91, 2.09, 2.13]}, "own_bonds_Å": {"C1–C2": 1.42, "C2–H3": 1.1, "C2–C4": 1.44, "C4–H5": 1.11}, "bader_charge_e": -0.71, "bader_charges_e": {"C1": -0.43, "C2": -0.06, "H3": 0.07, "C4": -0.35, "H5": 0.05}, "work_function_eV": {"clean": 5.33, "with_it": 4.86}, "d_band_centre_of_the_bonded_atoms_when_clean_eV": -1.46, "moment_of_the_cell_μB": {"clean": 41.45, "with_it": 39.08}, "largest_move_of_a_slab_atom_Å": 0.14, "wavenumbers_cm-1": "216 251 291 417 458 484 582 671 857 1015 1104 1166 1293 2877 3004", "poses_and_their_eV_above_it_on_the_structures_mesh": [["C to 3 Ni (×2); C to 1 Ni", 0.0], ["C to 3 Ni (×2); C to 1 Ni", 0.08]], "structure_Å": "C1 0.00 0.00 1.19; C2 0.31 -1.11 2.03; H3 -0.26 -1.32 2.94; C4 1.26 -2.04 1.50; H5 1.47 -2.91 2.17; Ni(s) -0.16 -1.55 0.05; Ni(s) -1.32 0.71 0.13; Ni(s) 1.18 0.75 0.02; Ni(s) 1.17 -3.61 0.06; Ni(s) 2.42 -1.47 0.10"}, "run_times": ["a search for a fragment's poses with the learned potential PET-MAD (69 atoms): 273 s on 16 vCPUs (AMD EPYC).", "relaxations with a learned potential, and not DFT (69 atoms): 22 s on one shared H100.", "rev-vdW-DF2 relaxation of a slab, 6 runs (64 to 69 atoms): 78 to 253 s each on 16 vCPUs (AMD EPYC, Intel Xeon).", "rev-vdW-DF2 single point on a slab, with a search for lower electronic states, 3 runs (64 to 69 atoms): 145 to 168 s each on 16 vCPUs (AMD EPYC, Intel Xeon).", "r²SCAN+rVV10 single point on a slab, with a search for lower electronic states, 2 runs (64 to 69 atoms): 472 to 550 s each on 16 vCPUs (AMD EPYC, Intel Xeon).", "optB88-vdW single point on a slab, with a search for lower electronic states, 2 runs (64 to 69 atoms): 158 to 171 s each on 16 vCPUs (AMD EPYC).", "RPBE single point on a slab, with a search for lower electronic states, 2 runs (64 to 69 atoms): 112 to 316 s each on 16 vCPUs (AMD EPYC, Intel Xeon).", "rev-vdW-DF2 force constants of an adsorbate by finite differences in the DFT code (69 atoms): 696 s on 16 vCPUs (Intel Xeon)."]}